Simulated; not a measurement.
{"formula": "Ba6NiAu3", "space_group": "P2_1/c", "property": "relaxed structure and formation energy", "method": {"name": "r²SCAN", "program": "dft", "known_error": "On alloys and other crystals with few anions or none in our tests, it missed measured formation enthalpies by 0.05 eV per atom and volumes by 1.5% on average. Its competing phases and elements may have used any of our builds. Put on one zero, their energies agreed within 0.13 meV per atom in nine of ten, but about one magnetic run in fifty ended in another state."}, "notes": ["A learned potential took the relaxation's first steps, and DFT finished it. No distortion of lower symmetry was looked for, except any that an order of spins or orbitals brings, so the crystal may be unstable against one.", "The values with spin–orbit coupling rest on a further run, with no atom moved. All the others leave it out.", "The hull is built from a list of measured and predicted phases of these elements, in the same method. Most of those were relaxed by a learned potential and then loosely by DFT, which in a few left the potential's cell as it was.", "In our tests the cohesive energies of 22 transition metals missed by 0.4 eV per atom on average, and a compound carries its elements' errors in proportion.", "The states at the Fermi level are averaged over about 0.1 eV.", "A label such as Ba1 counts that element's sites, in the structure's order.", "The formation energy is relative to bcc Ba, ferromagnetic fcc Ni and fcc Au.", "Our list of phases has no other structure of this formula, so none was compared."], "values": {"formation_energy_eV_per_atom": -0.446, "energy_above_hull_meV_per_atom": 59, "cohesive_energy_eV_per_atom": 3.16, "band_gap_eV": 0.0, "states_at_fermi_level_per_eV_per_atom": 0.63, "unenhanced_sommerfeld_coefficient_mJ_per_K2_per_mol_of_atoms": 1.48, "density_g_per_cm3": 6.15, "volume_Å3_per_atom": 39.77, "magnetic_order": "none", "formation_energy_with_spin_orbit_eV_per_atom": -0.44, "band_gap_with_spin_orbit_eV": 0.0, "states_at_fermi_level_with_spin_orbit_per_eV_per_atom": 0.63, "dimensions_of_bonding": 3, "is_polar": false, "nearest_neighbours_Å": {"Ba–Ni": 2.99, "Ba–Au": 3.18}, "neighbours": {"Ba1": "1 Ni at 3.11 Å and 3 Au (1 at 3.30, 1 at 3.34 and 1 at 3.41 Å)", "Ba2": "1 Ni at 3.13 Å, 4 Au (3 at 3.18 to 3.47 and 1 at 4.29 Å) and 7 Ba at 4.15 to 4.57 Å", "Ba3": "1 Ni at 2.99 Å, 4 Au (3 at 3.29 to 3.49 and 1 at 4.22 Å) and 1 Ba at 4.15 Å", "Ni": "6 Ba (2 at 2.99, 2 at 3.11 and 2 at 3.13 Å) [octahedron]", "Au1": "6 Ba (2 at 3.18, 2 at 3.29 and 2 at 3.30 Å) [octahedron]", "Au2": "8 Ba (6 at 3.34 to 3.49 and 2 at 4.22 to 4.29 Å)"}, "lowest_mixture_of_other_formulas": [{"formula": "Ba2Au", "space_group": "Fd-3m", "share_of_atoms": 0.9, "formation_energy_eV_per_atom": -0.562, "structure_is_from": "Alexandria"}, {"formula": "Ni", "share_of_atoms": 0.1}], "energy_above_that_mixture_meV_per_atom": 59}, "structure": {"cell": {"a": 7.881, "b": 8.596, "c": 14.092, "beta": 123.58}, "sites": [["Ba", "4e", 0.0892, 0.051, 0.2423], ["Ba", "4e", 0.2465, 0.689, 0.0757], ["Ba", "4e", 0.3818, 0.1734, 0.0714], ["Ni", "2a", 0, 0, 0], ["Au", "2d", 0.5, 0, 0.5], ["Au", "4e", 0.3021, 0.1082, 0.7521]], "relaxed_in": "r²SCAN", "before_relaxation": {"source": "a calculated one from the Alexandria database", "space_group": "P2_1/c", "cell": {"a": 7.956, "b": 8.701, "c": 14.198, "beta": 123.32}, "sites": [["Ba", "4e", 0.0884, 0.0499, 0.2428], ["Ba", "4e", 0.2438, 0.6893, 0.0758], ["Ba", "4e", 0.3842, 0.1738, 0.0706], ["Ni", "2a", 0, 0, 0], ["Au", "2d", 0.5, 0, 0.5], ["Au", "4e", 0.305, 0.1092, 0.7536]]}}, "notes_on_the_results": {"notes": ["No lower state came from starting with parallel or opposed spins. The first, coarse run had moments, which died in the relaxation."]}, "run_times": {"relaxation_and_ground_state": ["The learned potential PET-OMat, first guess at the structure, which DFT may not use (20 atoms): 8 s on 4 vCPUs (AMD EPYC).", "r²SCAN single point (20 atoms, 12 k-points, spin-polarised): 44 s on 4 vCPUs (AMD EPYC).", "r²SCAN single point, 12 runs (20 atoms, 54 k-points, light settings): from 13 s to 81 s (spin-polarised) on 16 vCPUs (Intel Xeon), summing to 11 min.", "r²SCAN relaxation, 2 runs (20 atoms): 57 s (120 k-points, 2 steps) and 2.9 min (60 k-points, spin-polarised, 6 steps) on 16 vCPUs (Intel Xeon).", "r²SCAN single point with band energies (20 atoms, 60 k-points, bands at 123 k-points): 88 s on 16 vCPUs (Intel Xeon).", "r²SCAN single point with density of states (20 atoms, 24 k-points, 192-point k-mesh for the density of states): 41 s on 16 vCPUs (Intel Xeon).", "r²SCAN+SOC single point with density of states (20 atoms, 24 k-points, 192-point k-mesh for the density of states): 2.8 min on 16 vCPUs (Intel Xeon).", "Together these used 5.4 vCPU-hours."]}}